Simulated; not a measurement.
{"formula": "MnPdO4", "space_group": "C2/m", "property": "band gap and magnetic moments under pressure", "method": {"name": "r²SCAN+U+rVV10 (U = 1.7 eV on Mn), from cells of slightly less and more volume with the shape and atoms relaxed, at 0 K", "program": "dft", "known_error": "In our tests of r²SCAN on nine mostly stiff crystals without moments, the gap's dE/d ln V was on average 1.0 eV from the measured one and its dE/dP 7 meV per GPa, though a soft crystal's error per GPa can be many times that, and those tests say nothing of a magnet's slopes."}, "notes": ["Its molecules, chains or layers are only weakly bound to one another, so the modulus, and any slope per GPa, is rough.", "The remaining notes are on the crystal's structure and ground state.", "In our tests on oxides, the gap in r²SCAN with a U missed measured ones by 0.5 eV on average, and was about as often too wide as too narrow.", "r²SCAN+U+rVV10 can choose the wrong magnetic order, or give one to a crystal that really has none."], "values": {"gap_slope_with_pressure_meV_per_GPa": -36.4, "gap_slope_with_log_volume_eV": 1.61, "least_direct_gap_slope_with_log_volume_eV": 1.11, "log_moment_slope_with_log_volume": 0.13, "hydrostatic_bulk_modulus_GPa": 44.3}, "structure": {"cell": {"a": 10.031, "b": 2.944, "c": 5.13, "beta": 120.54}, "sites": [["Mn", "2a", 0, 0, 0], ["Pd", "2d", 0, 0.5, 0.5], ["O", "4i", 0.1129, 0, 0.7926], ["O", "4i", 0.3896, 0, 0.7354]], "relaxed_in": "r²SCAN+U+rVV10 (U = 1.7 eV on Mn)", "starting_structure": "a calculated one from the Alexandria database"}, "ground_state": {"method": "r²SCAN+U+rVV10", "program": "dft", "energy_above_hull_meV_per_atom": 76, "band_gap_eV": 1.52, "magnetic_order": "antiferromagnetic"}, "notes_on_the_results": {"notes": ["With 2% less and more volume (steps of 0.02 in ln V), and the shape and atoms relaxed, in the same magnetic order, the pressure changes by +1.00 and −0.77 GPa, which is a bulk modulus of 44.3 GPa. Each 1% of volume changes a by 0.68%, b by 0.05% and c by 0.05%, and the angles too.", "The r²SCAN+U+rVV10 gap changes by −32 meV when squeezed and by +32 meV when stretched, so dE/d ln V is 1.61 eV and dE/dP is −36.4 meV per GPa.", "The least direct gap changes by −21 meV when squeezed and by +23 meV when stretched, so its dE/d ln V is 1.11 eV and its dE/dP is −25.0 meV per GPa.", "The integral of the spin density's size, which is 0.58 μB per atom, changes by −0.26% when squeezed and by +0.25% when stretched, so d ln m/d ln V is 0.13."]}, "run_times": {"this_property": ["r²SCAN+U+rVV10 relaxation in a fixed cell, 9 runs (12 atoms, 400 k-points, spin-polarised): from 21 s (1 step) to 42 s (4 steps) on 16 vCPUs (AMD EPYC), summing to 4.8 min.", "r²SCAN+U+rVV10 single point with band energies, 3 runs (12 atoms, 400 k-points, bands at 75 k-points, spin-polarised): 18 to 21 s each on 16 vCPUs (AMD EPYC), summing to 58 s.", "Together these used 92 vCPU-minutes."]}}